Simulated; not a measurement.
{"formula": "Ni5Ge", "space_group": "C2/m", "property": "magnetocrystalline anisotropy and orbital moments", "method": {"name": "r²SCAN with spin–orbit coupling, in the projected form, by second variation, summed by tetrahedra, without the spins' canting", "program": "dft", "known_error": "On 20 ferromagnetic metals in our tests, given their measured structures and orders, it had the measured easy direction for 16 and the anisotropy constant within a factor of two for 10, but another order can reverse its sign. r²SCAN has no unique form for spins that can tilt. On 60 random magnets with small cells, in the DFT code but with smearing, older PAW data and coarser k-meshes, the spin–orbit part in its multicollinear form, which we trust less, differed from the projected form's by a median of 21%, and had the other sign for 6."}, "notes": ["The anisotropy field is 2K/M, the magnetic hardness is √(K/μ₀M²), and the bound on the energy product is for a coercivity as large as that field.", "The anisotropy is for 0 K, and includes the dipolar energy. We haven't tested the orbital moments against measurements.", "An element's sites are numbered as they come in the structure.", "The remaining notes are on the crystal's structure and ground state.", "r²SCAN can give a metal moments that are too large, or that the real one lacks, and can choose the wrong order."], "structure": {"cell": {"a": 7.762, "b": 3.553, "c": 4.955, "beta": 107.41}, "sites": [["Ni", "2a", 0, 0, 0], ["Ni", "4i", 0.3324, 0, 0.6681], ["Ni", "4i", 0.3344, 0, 0.1627], ["Ge", "2c", 0, 0, 0.5]], "relaxed_in": "r²SCAN", "starting_structure": "a calculated one from the Alexandria database"}, "values": {"anisotropy_constant_MJ_per_m3": 0.49, "anisotropy_energy_meV_per_magnetic_atom": 0.04, "easy_axis": "[1 0 0.62]", "hard_axis": "b", "direction_is_clear_of_the_k_point_error": true, "anisotropy_field_T": 3.7, "magnetic_hardness_parameter": 2.34, "bound_on_the_energy_product_kJ_per_m3": 22, "spin_magnetisation_T": 0.34, "orbital_moments_μB": {"spins along [1 0 0.62]": {"Ni1": 0.03, "Ni2": 0.018, "Ni3": 0.035}, "spins along [−0.07 0 1]": {"Ni1": 0.031, "Ni2": 0.013, "Ni3": 0.04}}}, "ground_state": {"method": "r²SCAN", "program": "dft", "energy_above_hull_meV_per_atom": 42, "magnetic_order": "ferromagnetic"}, "notes_on_the_results": {"notes": ["Spin–orbit coupling is added to the collinear state by second variation. In r²SCAN the spin moments within atomic spheres are Ni1 0.51, Ni2 0.31, Ni3 0.48 μB.", "The easiest direction is [1 0 0.62]. Spins along [−0.07 0 1] cost 0.040 meV per magnetic atom more, and along b, the hardest, 0.063. The barrier between the first two is K = 0.49 MJ/m³, to within about 0.08 from the k-points and how they are summed.", "In meV per magnetic atom, the energy along [−0.07 0 1] less that along [1 0 0.62] is made of +0.0264 from spin–orbit coupling in second variation with smearing, +0.0134 from removing the smearing and +0.0003 from the dipolar fields between the atoms (without a sample's shape). Half the change in each element's spin–orbit energy is Ni +0.0263, Ge +0.0015. That splits what two elements cause together equally between them, and would add up to the first part if second order were exact. The shares leave out what removing the smearing adds, so they are at best a rough guide to which element causes the anisotropy.", "Orbital moments are means over a site's atoms, projected on orthogonalised (Löwdin) atomic orbitals, in second variation, and positive where parallel to the atom's spin.", "The dipolar part is summed over the spin density of the run without spin–orbit coupling. It leaves out each atom's field on itself, taking an atom to be all the points that lie nearest to it.", "In its projected form, r²SCAN sees the spin density only along the direction that is being tested, so a tilt of the spins away from that direction has no exchange field. Symmetry lets the spins cant when they lie along some of these directions. The projected form leaves out the energy of that canting, which can exceed the whole anisotropy, and reverse its sign.", "The finest k-mesh has 15,552 points. The directions' energies are summed on it by tetrahedra, which have no smearing but converge more slowly with the k-mesh. The density, the spin and orbital moments and the elements' shares have a Gaussian smearing of 0.1 eV. The PAW data and the cutoff, of 528 eV, are the defaults of the DFT code."]}, "run_times": {"this_property": ["r²SCAN single point (6 atoms, 576 k-points, spin-polarised): 20 s on 4 vCPUs (Intel Xeon).", "NumPy and SciPy, dipolar sum over the spin density: 2 s on 4 vCPUs (Intel Xeon).", "r²SCAN single point with force-theorem magnetic anisotropy, continued from the converged state, 2 runs (6 atoms, 576 k-points, spin-polarised): 3.1 min (4,608-point k-mesh for the non-self-consistent bands) and 9.3 min (15,552-point k-mesh for the non-self-consistent bands) on 4 vCPUs (Intel Xeon).", "Together these used 51 vCPU-minutes."]}}